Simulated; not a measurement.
{"formula": "ZnInAlSe4", "space_group": "I-4", "property": "phonon spectrum", "method": {"name": "harmonic phonons by finite displacements in r²SCAN+rVV10", "program": "The DFT code for the forces and phonopy 4.13 for the interpolation, with our own scripts for the force constants and sums", "known_error": "In our tests of r²SCAN on insulators without moments, the highest optical frequency at Γ, without any longitudinal shift, was typically 1.3% from the measured one (91 crystals) and the entropy at 298 K 1.2% (62), with nine in ten within about 6 and 4%, but one soft polar mode was 30% too low."}, "notes": ["The force constants are from frozen waves at 4 distinct wavevectors, on a superlattice that is at least 11 Å across.", "The LO–TO splitting is from Born charges and ε∞ found by perturbation theory with r²SCAN.", "The optical frequencies at Γ are without the shift of the longitudinal modes.", "The sums over the modes are given whether or not the crystal survives to each temperature, and leave out anharmonicity and thermal expansion.", "An instability between the calculated wavevectors could be missed, as could a weak one to a uniform strain.", "The Debye temperature is that of a Debye spectrum with the same mean frequency, and can lie far from the usual one, which rests on the sound waves.", "The dispersion's lines are in the reciprocal axes of the conventional cell, and run from Γ up to the wave that doubles the primitive cell. A point with * is interpolated, which is least sure for the lowest branches, and can make a real mode imaginary. At ζ = 0 the longitudinal modes have their shift for that direction.", "Wavevectors q are in the reciprocal axes of the conventional cell.", "The remaining notes are on the crystal's structure and ground state.", "The gap in r²SCAN+rVV10 is typically 20 to 30% too narrow, by our tests."], "structure": {"cell": {"a": 5.711, "c": 10.931}, "sites": [["Zn", "2a", 0, 0, 0], ["In", "2b", 0, 0, 0.5], ["Al", "2c", 0, 0.5, 0.25], ["Se", "8g", 0.2337, 0.2449, 0.8614]], "relaxed_in": "r²SCAN+rVV10", "starting_structure": "a calculated one, made by putting other elements into a structure from the Materials Project or the Crystallography Open Database and relaxing it with the learned potential PET-OMat"}, "values": {"has_imaginary_modes": false, "highest_frequency_cm-1": 384, "optical_frequencies_at_gamma_cm-1": [74, 74, 78, 101, 101, 133, 138, 184, 193, 193, 206, 210, 210, 210, 230, 321, 367, 367], "highest_longitudinal_frequency_at_gamma_cm-1": 384, "frequencies_at_zone_boundary_cm-1": {"q = (1/2, 1/2, 0)": [43, 48, 56, 63, 69, 75, 87, 96, 137, 160, 176, 188, 192, 199, 209, 215, 220, 230, 326, 373, 382], "q = (1/2, 0, 1/2)": [45, 61, 65, 72, 78, 83, 88, 98, 128, 149, 160, 186, 199, 204, 207, 217, 225, 229, 321, 374, 380], "q = (0, 0, 1)": [55, 55, 62, 78, 78, 81, 81, 81, 114, 146, 177, 192, 192, 200, 214, 214, 214, 245, 347, 377, 377]}, "dispersion_cm-1": {"(ζ, 0, 0)": {"ζ = 0": [0, 0, 0, 74, 77, 78, 101, 102, 133, 138, 184, 193, 196, 206, 210, 210, 229, 230, 321, 367, 384], "ζ = 1/4*": [31, 38, 47, 68, 75, 83, 96, 98, 132, 138, 178, 190, 199, 203, 209, 212, 228, 231, 319, 370, 382], "ζ = 1/2*": [51, 57, 64, 67, 80, 84, 89, 97, 128, 147, 166, 184, 197, 203, 212, 214, 225, 230, 322, 374, 380], "ζ = 3/4*": [59, 61, 62, 72, 76, 81, 84, 91, 121, 150, 170, 183, 194, 205, 213, 214, 221, 235, 337, 376, 378], "ζ = 1": [55, 55, 62, 78, 78, 81, 81, 81, 114, 146, 177, 192, 192, 200, 214, 214, 214, 245, 347, 377, 377]}, "(ζ, ζ, 0)": {"ζ = 0": [0, 0, 0, 74, 77, 78, 101, 102, 133, 138, 184, 193, 196, 206, 210, 210, 229, 230, 321, 367, 384], "ζ = 1/8*": [21, 27, 38, 73, 74, 80, 97, 100, 133, 138, 181, 191, 198, 206, 208, 211, 227, 231, 320, 369, 382], "ζ = 1/4*": [38, 52, 62, 66, 72, 78, 88, 96, 134, 142, 178, 186, 199, 203, 208, 215, 223, 232, 320, 373, 379], "ζ = 3/8*": [46, 54, 60, 65, 70, 79, 81, 95, 136, 152, 180, 184, 194, 202, 209, 217, 219, 231, 323, 375, 379], "ζ = 1/2": [43, 48, 56, 63, 69, 75, 87, 96, 137, 160, 176, 188, 192, 199, 209, 215, 220, 230, 326, 373, 382]}, "(0, 0, ζ)": {"ζ = 0": [0, 0, 0, 74, 74, 78, 101, 101, 134, 138, 184, 193, 193, 206, 210, 210, 229, 232, 348, 367, 367], "ζ = 1/4*": [19, 19, 28, 75, 75, 76, 98, 98, 129, 142, 185, 193, 193, 200, 210, 210, 228, 235, 348, 368, 368], "ζ = 1/2*": [36, 36, 54, 71, 75, 75, 93, 93, 122, 146, 187, 192, 193, 193, 212, 212, 224, 240, 347, 372, 372], "ζ = 3/4*": [49, 49, 64, 74, 76, 76, 86, 86, 116, 146, 180, 192, 192, 196, 213, 213, 218, 244, 347, 375, 375], "ζ = 1": [55, 55, 62, 78, 78, 81, 81, 81, 114, 146, 177, 192, 192, 200, 214, 214, 214, 245, 347, 377, 377]}}, "density_of_states": {"bin_width_cm-1": 20, "percent_of_modes": [0, 1, 9, 15, 13, 0, 5, 4, 5, 10, 14, 9, 0, 0, 0, 0, 4, 0, 8, 1]}, "mean_frequency_cm-1": 169, "mean_frequency_by_element_cm-1": {"Zn": 144, "In": 127, "Al": 315, "Se": 150}, "debye_temperature_of_the_mean_frequency_K": 325, "widest_gap_cm-1": 74, "branch_groups": [{"branches": 8, "range_cm-1": [0, 102], "kinetic_energy_percent": {"Se": 57, "In": 22, "Zn": 17}}, {"branches": 10, "range_cm-1": [114, 245], "kinetic_energy_percent": {"Se": 69, "Zn": 16, "In": 12}}, {"branches": 1, "range_cm-1": [319, 348], "kinetic_energy_percent": {"Al": 81, "Se": 18}}, {"branches": 2, "range_cm-1": [367, 384], "kinetic_energy_percent": {"Al": 83, "Se": 16}}], "zero_point_energy_meV_per_atom": 31.5, "vibrational_free_energy_meV_per_atom": {"50 K": 31, "100 K": 26, "200 K": 5, "298 K": -27, "600 K": -168, "1000 K": -413}, "vibrational_entropy_J_per_K_mol_atoms": {"50 K": 5.1, "100 K": 13.5, "200 K": 26.6, "298 K": 35.6, "600 K": 52.4, "1000 K": 65.0}, "isochoric_heat_capacity_J_per_K_mol_atoms": {"50 K": 8.5, "100 K": 15.8, "200 K": 21.5, "298 K": 23.2, "600 K": 24.5, "1000 K": 24.8}, "isochoric_specific_heat_at_298_K_J_per_g_K": 0.311, "mean_on_site_force_constant_N_per_m": {"Zn": 97, "In": 146, "Al": 174, "Se": 132}, "rms_displacement_along_one_axis_at_298_K_Å": {"Zn": 0.117, "In": 0.109, "Al": 0.107, "Se": 0.106}, "rms_displacement_along_one_axis_at_0_K_Å": {"Zn": 0.049, "In": 0.041, "Al": 0.053, "Se": 0.044}, "rms_displacement_by_axis_at_298_K_Å": {"Zn": {"c": 0.12, "perpendicular to c": 0.115}, "In": {"c": 0.114, "perpendicular to c": 0.106}, "Al": {"c": 0.099, "perpendicular to c": 0.11}, "Se": {"c": 0.106, "perpendicular to c": 0.107}}}, "ground_state": {"method": "r²SCAN+rVV10", "program": "dft", "energy_above_hull_meV_per_atom": 0, "magnetic_order": "none"}, "notes_on_the_results": {"notes": ["The zone's boundary is listed only where a wave doubles the cell. The softest mode there has 54% of its kinetic energy on Se, 28% on In and 13% on Zn."]}, "run_times": {"this_property": ["r²SCAN+rVV10 single point, 13 runs (7 atoms, 128 k-points): 11 to 21 s each on 4 vCPUs (AMD EPYC), summing to 4.0 min.", "r²SCAN+rVV10 single point, 38 runs (14 atoms, 64 k-points): 13 to 20 s each on 16 vCPUs, summing to 9.6 min.", "r²SCAN DFPT permittivity and Born charges with their ground state (7 atoms, 75 k-points, 7×7×7 k-mesh for the density and further k-points of its own for the field's response): 2.1 min on 4 vCPUs (Intel Xeon 6975P-C).", "phonopy, phonon spectrum and thermal properties from given force constants (7 atoms): 2 s on 4 vCPUs (Intel Xeon).", "phonopy, phonon density of states from given force constants (7 atoms): 1 s on 4 vCPUs (Intel Xeon).", "phonopy, phonon dispersion from given force constants (7 atoms): 2 s on 4 vCPUs (Intel Xeon).", "Together these used 3.0 vCPU-hours."]}}